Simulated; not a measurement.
{"series": "Sc(Me-amd)* → Sc* + Me-amd* (Me-amd is N,N'-dimethylacetamidinate, C4H9N2), on the clean faces of conductors", "what_changes": "the face", "about": "These values are gathered from the members' own records, and the series may have further members that aren't given here. A pair of members is compared in the methods that have both. The methods disagree on it if two put it in opposite orders, each by more than any stated margin, and it's otherwise too close to tell if one is within that margin. Signs are counted likewise. A percentage is null where the mean size is within the margin. Agreement between methods doesn't show that they're right.", "quantities": [{"quantity": "the reaction's energy, in eV", "methods_and_checks": ["Plane-wave PAW DFT. rev-vdW-DF2 made the structures and vibrations, from starts that learned potentials proposed, and r²SCAN+rVV10, optB88-vdW and RPBE are single points on those structures. optB88-vdW is close kin to rev-vdW-DF2, so their agreement shows little, and RPBE has no dispersion, so it binds large fragments too weakly. A star marks what is adsorbed. Each fragment is alone in its cell on a clean face, where a film that grows is crowded and rough. Energies are electronic, with no zero-point energy unless they say so. Against 9 binding energies of H, O and small molecules on Ru, Rh and Ir, derived from measurements, the mean absolute error was 0.33 eV (29% of the mean size) in rev-vdW-DF2, 0.49 (43%) in r²SCAN+rVV10, 0.33 (29%) in optB88-vdW and 0.29 (25%) in RPBE. In rev-vdW-DF2, all of them were too strong. RPBE's error is mostly that of NH₃ and two alkanes, which it binds too weakly or not at all. In rev-vdW-DF2, 7 differences between them of over 0.2 eV (0.61 on average) were 25% off, and 100% had the right sign. So rev-vdW-DF2 missed our pass mark (0.2 eV and 25%, with differences under 50% off and 85% right in sign). Trends between faces are barely tested. No measured case had a halogen, a precursor or a large ligand, or was on Mo or a compound. In all 26 whole reactions that were checked against tabulated enthalpies (of metal halides, carbonyls and RuO₄), all four methods put the way from the gaseous precursor to the film too far uphill, by a mean 1.6 to 1.9 eV a molecule (47% to 57% of the mean size). Their spread doesn't show this error, and how it's shared among the steps is unknown."], "members": [{"member": "Al₃Sc(111)", "rev-vdW-DF2": 0.98, "r²SCAN+rVV10": 1.11, "optB88-vdW": 0.98, "RPBE": 1.74}, {"member": "ScSi(010)", "rev-vdW-DF2": 1.0, "r²SCAN+rVV10": 1.12, "optB88-vdW": 0.98, "RPBE": 0.73}], "agreement": {"margin": 0.05, "all methods but RPBE": {"on_each_member's_sign": {"agree": 2, "disagree": 0}, "on_each_pair's_order": {"agree": 0, "disagree": 0, "too_close_to_tell": 1}}, "all methods": {"on_each_member's_sign": {"agree": 2, "disagree": 0}, "on_each_pair's_order": {"agree": 0, "disagree": 0, "too_close_to_tell": 1}}, "r²SCAN+rVV10 against rev-vdW-DF2": {"on_each_member's_sign": {"agree": 2, "disagree": 0}, "on_each_pair's_order": {"agree": 0, "disagree": 0, "too_close_to_tell": 1}, "mean_difference": 0.125, "mean_absolute_difference_as_percent_of_the_mean_size": 12.6, "mean_absolute_difference_in_changes_between_members_as_percent_of_their_mean_size": null}, "optB88-vdW against rev-vdW-DF2": {"on_each_member's_sign": {"agree": 2, "disagree": 0}, "on_each_pair's_order": {"agree": 0, "disagree": 0, "too_close_to_tell": 1}, "mean_difference": -0.01, "mean_absolute_difference_as_percent_of_the_mean_size": 1.0, "mean_absolute_difference_in_changes_between_members_as_percent_of_their_mean_size": null}, "RPBE against rev-vdW-DF2": {"on_each_member's_sign": {"agree": 2, "disagree": 0}, "on_each_pair's_order": {"agree": 0, "disagree": 0, "too_close_to_tell": 1}, "mean_difference": 0.245, "mean_absolute_difference_as_percent_of_the_mean_size": 52.0, "mean_absolute_difference_in_changes_between_members_as_percent_of_their_mean_size": null}}}, {"quantity": "the barrier, as the rise from the reactants to the highest of them, the top and the products, in eV", "methods_and_checks": ["Plane-wave PAW DFT. rev-vdW-DF2 made the structures and vibrations, from starts that learned potentials proposed, and r²SCAN+rVV10, optB88-vdW and RPBE are single points on those structures. optB88-vdW is close kin to rev-vdW-DF2, so their agreement shows little, and RPBE has no dispersion, so it binds large fragments too weakly. A star marks what is adsorbed. Each fragment is alone in its cell on a clean face, where a film that grows is crowded and rough. Energies are electronic, with no zero-point energy unless they say so. Against 15 barriers of small molecules on Ru, Rh, Ir and NiAl, derived from measurements (three are those of functionals that match molecular beams, one of them RPBE), the mean absolute error was 0.41 eV (46% of the mean size) in rev-vdW-DF2, 0.50 (55%) in r²SCAN+rVV10, 0.35 (39%) in optB88-vdW and 0.16 (18%) in RPBE. On average rev-vdW-DF2 put the 7 from the gas 0.56 eV (77%) too low, the 5 splittings on the surface 0.29 eV (31%) too low and the 3 recombinations 0.28 eV (22%) too high. In rev-vdW-DF2, 29 differences between them of over 0.2 eV (0.87 on average) were 58% off, and 86% had the right sign. So rev-vdW-DF2 missed our pass mark (0.2 eV and 25%, with differences under 50% off and 85% right in sign). RPBE met it. Trends between faces are barely tested. No measured case had a halogen, a precursor or a large ligand, or was on Mo or a silicide. In all 26 whole reactions that were checked against tabulated enthalpies (of metal halides, carbonyls and RuO₄), all four methods put the way from the gaseous precursor to the film too far uphill, by a mean 1.6 to 1.9 eV a molecule (47% to 57% of the mean size). Their spread doesn't show this error, and how it's shared among the steps is unknown."], "members": [{"member": "Al₃Sc(111)", "rev-vdW-DF2": 1.77, "r²SCAN+rVV10": 2.05, "optB88-vdW": 1.75, "RPBE": 2.11}, {"member": "ScSi(010)", "rev-vdW-DF2": 1.39, "r²SCAN+rVV10": 1.52, "optB88-vdW": 1.35, "RPBE": 1.24}], "agreement": {"margin": 0.05, "all methods but RPBE": {"on_each_member's_sign": {"agree": 2, "disagree": 0}, "on_each_pair's_order": {"agree": 1, "disagree": 0}}, "all methods": {"on_each_member's_sign": {"agree": 2, "disagree": 0}, "on_each_pair's_order": {"agree": 1, "disagree": 0}}, "r²SCAN+rVV10 against rev-vdW-DF2": {"on_each_member's_sign": {"agree": 2, "disagree": 0}, "on_each_pair's_order": {"agree": 1, "disagree": 0}, "mean_difference": 0.205, "mean_absolute_difference_as_percent_of_the_mean_size": 13.0, "mean_absolute_difference_in_changes_between_members_as_percent_of_their_mean_size": 39.5}, "optB88-vdW against rev-vdW-DF2": {"on_each_member's_sign": {"agree": 2, "disagree": 0}, "on_each_pair's_order": {"agree": 1, "disagree": 0}, "mean_difference": -0.03, "mean_absolute_difference_as_percent_of_the_mean_size": 1.9, "mean_absolute_difference_in_changes_between_members_as_percent_of_their_mean_size": 5.3}, "RPBE against rev-vdW-DF2": {"on_each_member's_sign": {"agree": 2, "disagree": 0}, "on_each_pair's_order": {"agree": 1, "disagree": 0}, "mean_difference": 0.095, "mean_absolute_difference_as_percent_of_the_mean_size": 15.5, "mean_absolute_difference_in_changes_between_members_as_percent_of_their_mean_size": 128.9}}}]}